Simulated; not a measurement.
{"formula": "Ba2TiVS6", "space_group": "C2/m", "property": "a calculation that gave no result", "of": {"calculation": "small strains"}, "method": {"name": "small strains, for the crystal as relaxed in r²SCAN", "program": "The DFT code for the ground state"}, "notes": ["The remaining notes are on the crystal's structure and ground state.", "r²SCAN can choose the wrong magnetic order, or give one to a crystal that really has none."], "caution": "The crystal's structure or ground state is in some doubt; see the notes after the results.", "structure": {"cell": {"a": 30.667, "b": 6.784, "c": 22.914, "beta": 130.36}, "sites": [["Ba", "4i", 0.047, 0, 0.7362], ["Ba", "4i", 0.0935, 0, 0.5254], ["Ba", "4i", 0.1541, 0, 0.2195], ["Ba", "4i", 0.2013, 0, 0.0203], ["Ba", "4i", 0.3002, 0, 0.4852], ["Ba", "4i", 0.3438, 0, 0.2877], ["Ba", "4i", 0.4016, 0, 0.9674], ["Ba", "4i", 0.449, 0, 0.76], ["Ti", "2a", 0, 0, 0], ["Ti", "2d", 0, 0.5, 0.5], ["Ti", "4i", 0.1184, 0, 0.3723], ["Ti", "4i", 0.2583, 0, 0.7502], ["Ti", "4i", 0.3729, 0, 0.1151], ["V", "4i", 0.0246, 0, 0.8989], ["V", "4i", 0.2057, 0, 0.8268], ["V", "4i", 0.2769, 0, 0.6377], ["V", "4i", 0.4802, 0, 0.608], ["S", "4i", 0.0437, 0, 0.2389], ["S", "4i", 0.0943, 0, 0.0384], ["S", "4i", 0.1533, 0, 0.7043], ["S", "4i", 0.2062, 0, 0.5081], ["S", "4i", 0.2896, 0, 0.9937], ["S", "4i", 0.3469, 0, 0.7861], ["S", "4i", 0.4088, 0, 0.47], ["S", "4i", 0.4574, 0, 0.2606], ["S", "8j", 0.025, 0.2452, 0.0943], ["S", "8j", 0.0296, 0.2554, 0.5972], ["S", "8j", 0.0805, 0.2529, 0.3947], ["S", "8j", 0.0828, 0.2454, 0.8969], ["S", "8j", 0.1669, 0.2494, 0.8436], ["S", "8j", 0.1714, 0.2479, 0.3554], ["S", "8j", 0.2238, 0.2419, 0.6548], ["S", "8j", 0.2263, 0.2695, 0.1563]], "relaxed_in": "r²SCAN", "starting_structure": "a calculated one from the Alexandria database"}, "ground_state": {"method": "r²SCAN", "program": "dft", "energy_above_hull_meV_per_atom": 55, "magnetic_order": "ferromagnetic", "kind_of_order_is_decided_in_this_method": false}, "notes_on_the_results": {"notes": ["A strained cell's calculation didn't finish.", "The remaining notes are on the crystal's structure and ground state.", "The crystal's relaxation began in space group R-3m with 20 atoms in the primitive cell, and didn't keep that symmetry.", "Another structure of this formula, one from the Materials Project in space group P-3m1, lies 27 meV per atom below the crystal.", "The magnetic order is undecided, since the lowest states are too close to rank with confidence.", "Calculated moments can open a gap as narrow as this crystal's in one that is really a metal, as r²SCAN's do in TaSe₂, though a real gap may also be wider."]}, "run_times": {"this_calculation": ["r²SCAN relaxation in a fixed cell for the elastic constants, out of memory (80 atoms, 7×7×7 k-mesh, spin-polarised): 40 s on 16 vCPUs (AMD EPYC)."]}}